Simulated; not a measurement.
{"formula": "Mn2RhO6", "space_group": "P-31m", "property": "magnetic ground state among collinear orders", "method": {"name": "r²SCAN+U+rVV10 (U = 1.7 eV on Mn)", "program": "dft", "known_error": "On oxides and halides with a U in our tests, it told rightly whether a magnet has a net moment or is an antiferromagnet in 158 of 184, missed measured ordered moments by 0.3 μB on average, and gave an order to 10 of 11 that really have none. Its competing phases and elements may have used any of our builds. Put on one zero, their energies agreed within 0.13 meV per atom in nine of ten, but about one magnetic run in fifty ended in another state."}, "notes": ["The moments are spins alone, and a site's is that within a sphere whose radius is about 0.4 of its atom's shortest bond. That holds only a third to three quarters of a 4d or 5d ion's spin."], "caution": "Some of these results are doubtful; see the notes after them.", "values": {"magnetic_order": "ferrimagnetic", "kind_of_order_is_decided_in_this_method": true, "net_moment_μB_per_formula_unit": 5.0, "magnetisation_T": 0.6, "site_moments_μB": {"Mn": 2.7, "Rh": -0.5, "O": -0.08}, "list_of_orders": [{"order": "the ground state's order (spins opposed in none of the Mn–Mn pairs at 2.92 Å, all of the Mn–Rh pairs at 2.92 Å and none of the Mn–Mn pairs at 4.37 Å)", "energy_meV_per_magnetic_atom": -40}, {"order": "spins opposed in none of the Mn–Mn pairs at 2.92 Å, all of the Mn–Rh pairs at 2.92 Å and all of the Mn–Mn pairs at 4.37 Å", "energy_meV_per_magnetic_atom": -39}, {"order": "spins opposed in 2/3 of the Mn–Mn pairs at 2.92 Å, 2/3 of the Mn–Rh pairs at 2.92 Å and all of the Mn–Mn pairs at 4.37 Å", "energy_meV_per_magnetic_atom": -23}, {"order": "spins opposed in all of the Mn–Mn pairs at 2.92 Å, half of the Mn–Rh pairs at 2.92 Å and all of the Mn–Mn pairs at 4.37 Å", "energy_meV_per_magnetic_atom": -12.6}, {"order": "parallel spins", "energy_meV_per_magnetic_atom": 0}]}, "structure": {"cell": {"a": 5.052, "c": 4.369}, "sites": [["Mn", "2c", "1/3", "2/3", 0], ["Rh", "1a", 0, 0, 0], ["O", "6k", 0.3449, 0, 0.2191]], "relaxed_in": "r²SCAN+U+rVV10 (U = 1.7 eV on Mn)", "starting_structure": "a calculated one from the Alexandria database"}, "ground_state": {"method": "r²SCAN+U+rVV10", "program": "dft", "energy_above_hull_meV_per_atom": 161}, "notes_on_the_results": {"notes": ["By their coarse meshes of k-points, the list's energies can be several meV off.", "Spins are opposed in all of the Mn–Rh pairs at 2.92 Å.", "This is the lowest state found from 11 collinear starts. The list's distances and energies, per Mn or Rh atom, are from rougher runs with fewer k-points, on the structure relaxed from parallel spins. With the two compared states relaxed and with the full k-points, this state lies 39 meV per Mn or Rh atom below parallel spins. The list leaves out further states, from −23 up.", "The electrons with a U may settle in several states, and this is the lowest that a search found in this cell.", "The crystal has moments on Rh, which has no U, and in our tests on such compounds so narrow a gap in r²SCAN+U+rVV10 was typically a seventh of HSE06's.", "The ground state leaves out spin–orbit coupling, which is strong on Rh, and can change or remove the moments, and with them the order and any gap."]}}